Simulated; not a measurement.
{"formula": "ZrFe", "space_group": "Pm-3m", "property": "Bader charges", "method": {"name": "r²SCAN, with Bader's analysis of the density", "program": "our DFT code", "known_error": "In our tests on over 100 crystals, our DFT code's and VASP's mean charges of an element differed by 0.01 e in the median, and by about 0.3 e at most, in perchlorates, where our DFT code's match a calculation with all the electrons."}, "notes": ["A Bader charge is not an oxidation state: in a salt it's usually smaller, and in an alloy it also counts how the atoms share the space.", "Our own script averages the atoms' charges, and gives any maximum of the density on a bond between two like atoms of a non-metal or metalloid to those atoms.", "Electrons between the atoms, as in an electride, count as an atom's unless the density has a maximum there.", "The remaining notes are on the crystal's structure and ground state.", "r²SCAN puts the magnetic metals Cr, Fe and Co too low in energy beside many of their compounds, so one that has been made can seem unstable, most of all where that element is among its competing phases.", "r²SCAN can give a metal moments that are too large, or that the real one lacks, and can choose the wrong order."], "caution": "The crystal's structure or ground state is in some doubt; see the notes after the results.", "structure": {"cell": {"a": 3.185}, "sites": [["Zr", "1a", 0, 0, 0], ["Fe", "1b", 0.5, 0.5, 0.5]], "relaxed_in": "r²SCAN", "starting_structure": "a calculated one from the Open Quantum Materials Database"}, "values": {"mean_charges_e": {"Zr": 1.23, "Fe": -1.23}, "mean_basin_volumes_Å3": {"Zr": 14.4, "Fe": 17.9}}, "ground_state": {"method": "r²SCAN", "program": "our DFT code", "energy_above_hull_meV_per_atom": 119, "magnetic_order": "antiferromagnetic"}, "notes_on_the_results": {"notes": ["The remaining notes are on the crystal's structure and ground state.", "In its magnetic order, a distortion strains the crystal by up to 1.0%, which is averaged out in the structure that is given."]}, "run_times": {"this_property": ["Our DFT code, r²SCAN single point with Bader charges (4 atoms, 3,456 k-points, spin-polarised): 30 s on 4 vCPUs (AMD EPYC)."]}}